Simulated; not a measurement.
{"formula": "SrYAgSeS2", "space_group": "Cmcm", "property": "band gap", "method": {"name": "HSE06, without phonons or spin–orbit coupling, but for the values that name the coupling", "program": "dft", "known_error": "In our tests on 80 compounds of Cu or Ag, HSE06 missed the measured gap by 0.35 eV on average, and was usually too narrow."}, "notes": ["Coordinates of k are in the reciprocal axes of the conventional cell."], "structure": {"cell": {"a": 4.06, "b": 13.579, "c": 10.621}, "sites": [["Ag", "4c", 0, 0.4747, 0.25], ["Sr", "4c", 0, 0.765, 0.25], ["Y", "4a", 0, 0, 0], ["Se", "4c", 0, 0.0961, 0.25], ["S", "8f", 0, 0.3667, 0.0605]], "relaxed_in": "r²SCAN", "starting_structure": "a calculated one from the Open Quantum Materials Database"}, "values": {"band_gap_eV": 2.45, "gap_type": "indirect", "valence_top_at": "Γ", "conduction_bottom_at": "zone-boundary point k = (0, 1, 0)", "least_direct_gap_eV": 2.57, "least_direct_gap_at": "zone-boundary point k = (0, 1, 0)", "band_gap_with_spin_orbit_eV": 2.4}, "ground_state": {"method": "r²SCAN", "program": "dft", "energy_above_hull_meV_per_atom": 70, "band_gap_eV": 1.95, "magnetic_order": "none"}, "notes_on_the_results": {"notes": ["The gap with spin–orbit coupling is HSE06's, less the 0.05 eV that the coupling takes from the gap in r²SCAN on this structure."]}, "run_times": {"this_property": ["HSE06 single point with band energies (12 atoms, 48 k-points, bands at 1 k-point): 19 s on 16 vCPUs (AMD EPYC).", "r²SCAN+SOC single point with band energies (12 atoms, 48 k-points, with a search for the band edges over many further k-points): 13 s on 16 vCPUs (AMD EPYC).", "Together these used 8.5 vCPU-minutes.", "Of these, the runs added for a study of the band edges with spin–orbit coupling (methods run: r²SCAN+SOC) used 3.5 vCPU-minutes.", "A calculation may also rest on runs that weren't added for it."]}}